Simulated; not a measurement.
{"formula": "Fe3Ir", "space_group": "I4/mmm", "property": "magnetocrystalline anisotropy and orbital moments", "method": {"name": "r²SCAN with spin–orbit coupling, in the projected form, by second variation, summed by tetrahedra", "program": "dft", "known_error": "On 20 ferromagnetic metals in our tests, given their measured structures and orders, it had the measured easy direction for 16 and the anisotropy constant within a factor of two for 10, but another order can reverse its sign. r²SCAN has no unique form for spins that can tilt. On 60 random magnets with small cells, in the DFT code but with smearing, older PAW data and coarser k-meshes, the spin–orbit part in its multicollinear form, which we trust less, differed from the projected form's by a median of 21%, and had the other sign for 6. In the projected form, second variation came within 10% of self-consistent runs for 56 of the 58 of those that had both."}, "notes": ["The anisotropy field is 2K/M, the magnetic hardness is √(K/μ₀M²), and the bound on the energy product is for a coercivity as large as that field.", "With so heavy an element, second variation can be a third off a self-consistent result.", "The anisotropy is for 0 K, and includes the dipolar energy. We haven't tested the orbital moments against measurements.", "An element's sites are numbered as they come in the structure.", "The remaining notes are on the crystal's structure and ground state.", "r²SCAN puts the magnetic metals Cr, Fe and Co too low in energy beside many of their compounds, so one that has been made can seem unstable, most of all where that element is among its competing phases.", "The magnetic orders were compared without spin–orbit coupling, which is strong on Ir, and can change which is lowest.", "r²SCAN can give a metal moments that are too large, or that the real one lacks, and can choose the wrong order."], "structure": {"cell": {"a": 3.579, "c": 8.052}, "sites": [["Fe", "2a", 0, 0, 0], ["Fe", "4d", 0, 0.5, 0.25], ["Ir", "2b", 0, 0, 0.5]], "relaxed_in": "r²SCAN", "starting_structure": "a calculated one from the Open Quantum Materials Database"}, "values": {"anisotropy_constant_MJ_per_m3": 16.7, "anisotropy_energy_meV_per_magnetic_atom": 1.8, "easy_axis": "c", "direction_is_clear_of_the_k_point_error": true, "anisotropy_field_T": 20, "magnetic_hardness_parameter": 2.14, "bound_on_the_energy_product_kJ_per_m3": 913, "spin_magnetisation_T": 2.14, "orbital_moments_μB": {"spins along c": {"Fe1": 0.104, "Fe2": 0.087, "Ir": 0.068}, "spins along a": {"Fe1": 0.097, "Fe2": 0.097, "Ir": 0.103}}}, "ground_state": {"method": "r²SCAN", "program": "dft", "energy_above_hull_meV_per_atom": 144, "magnetic_order": "ferromagnetic"}, "notes_on_the_results": {"notes": ["Spin–orbit coupling is added to the collinear state by second variation. In r²SCAN the spin moments within atomic spheres are Fe1 3.03, Fe2 3.02, Ir 0.74 μB. The magnetic atoms are taken to be those of Fe1 and Fe2.", "The easy axis is c. Spins at right angles to it, along a, cost 1.79 meV per magnetic atom more, so K = 16.69 MJ/m³, to within about 0.33 from the k-points and how they are summed.", "In meV per magnetic atom, the energy along a less that along c is made of +1.76 from spin–orbit coupling in second variation with smearing, +0.03 from removing the smearing and −0.01 from the dipolar fields between the atoms (without a sample's shape). Half the change in each element's spin–orbit energy is Fe −0.40, Ir +2.02. That splits what two elements cause together equally between them, and would add up to the first part if second order were exact.", "Orbital moments are means over a site's atoms, projected on orthogonalised (Löwdin) atomic orbitals, in second variation, and positive where parallel to the atom's spin.", "The dipolar part is summed over the spin density of the run without spin–orbit coupling. It leaves out each atom's field on itself, taking an atom to be all the points that lie nearest to it.", "In its projected form, r²SCAN sees the spin density only along the direction that is being tested, so a tilt of the spins away from that direction has no exchange field.", "The finest k-mesh has 6,912 points. The directions' energies are summed on it by tetrahedra, which have no smearing but converge more slowly with the k-mesh. The density, the spin and orbital moments and the elements' shares have a Gaussian smearing of 0.1 eV. The PAW data and the cutoff, of 627 eV, are the defaults of the DFT code.", "The remaining notes are on the crystal's structure and ground state.", "The crystal lies 144 meV per atom above another structure of this formula, one built by analogy with a form of Fe₃Co, in space group P4/mmm."]}, "run_times": {"this_property": ["r²SCAN single point (4 atoms, 864 k-points, spin-polarised): 10 s on 4 vCPUs (Intel Xeon).", "NumPy and SciPy, dipolar sum over the spin density: 2 s on 4 vCPUs (Intel Xeon).", "r²SCAN single point with force-theorem magnetic anisotropy, continued from the converged state (4 atoms, 864 k-points, 6,912-point k-mesh for the non-self-consistent bands, spin-polarised): 88 s on 4 vCPUs (Intel Xeon).", "Together these used 6.7 vCPU-minutes."]}}